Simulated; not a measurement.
{"formula": "Co(IO3)2", "space_group": "P2_1", "property": "relaxed structure and formation energy", "method": {"name": "r²SCAN", "program": "our DFT code", "known_error": "On oxides and halides in our tests, it missed measured formation enthalpies by 0.07 eV per atom and volumes by 1% on average. Its competing phases and elements may have used any of our builds. Put on one zero, their energies agreed within 0.13 meV per atom in nine of ten, but about one magnetic run in fifty ended in another state."}, "notes": ["A learned potential took the relaxation's first steps, and DFT finished it. No distortion of lower symmetry was looked for, except any that an order of spins or orbitals brings, so the crystal may be unstable against one.", "The values with spin–orbit coupling rest on a further run, with no atom moved and the spins started along c. All the others leave it out. In our tests on six compounds, our DFT code and VASP differed by 0.01 eV per atom on average in the coupling's effect on the formation energy.", "The hull is built from a list of measured and predicted phases of these elements, in the same method. Most of those were relaxed by a learned potential and then loosely by DFT, which in a few left the potential's cell as it was.", "In our tests the cohesive energies of 22 transition metals missed by 0.4 eV per atom on average, and a compound carries its elements' errors in proportion.", "A label such as I1 counts that element's sites, in the structure's order.", "r²SCAN can choose the wrong magnetic order, or give one to a crystal that really has none."], "caution": "Some of these results are doubtful; see the notes after them.", "structure": {"cell": {"a": 5.505, "b": 5.097, "c": 9.442, "beta": 90.24}, "sites": [["Co", "2a", 0.2333, 0, 0.246], ["I", "2a", 0.2613, 0.4339, 0.5677], ["I", "2a", 0.2678, 0.9118, 0.9009], ["O", "2a", 0.0164, 0.7681, 0.376], ["O", "2a", 0.088, 0.7144, 0.7772], ["O", "2a", 0.1489, 0.7866, 0.0678], ["O", "2a", 0.3384, 0.2192, 0.4198], ["O", "2a", 0.4491, 0.2245, 0.1047], ["O", "2a", 0.4663, 0.2817, 0.6964]], "relaxed_in": "r²SCAN", "before_relaxation": {"source": "a calculated one from the Materials Project", "space_group": "P2_1", "cell": {"a": 5.5, "b": 5.02, "c": 9.429, "beta": 90.21}, "sites": [["Co", "2a", 0.2326, 0, 0.2462], ["I", "2a", 0.262, 0.4386, 0.5678], ["I", "2a", 0.2674, 0.9171, 0.9016], ["O", "2a", 0.0145, 0.7671, 0.3766], ["O", "2a", 0.0894, 0.716, 0.7775], ["O", "2a", 0.1482, 0.7854, 0.0675], ["O", "2a", 0.3385, 0.2216, 0.4194], ["O", "2a", 0.4502, 0.2258, 0.1041], ["O", "2a", 0.4664, 0.28, 0.6956]]}}, "values": {"formation_energy_eV_per_atom": -0.522, "energy_above_hull_meV_per_atom": 17, "cohesive_energy_eV_per_atom": 3.22, "band_gap_eV": 1.61, "gap_is_direct": true, "least_direct_gap_eV": 1.61, "density_g_per_cm3": 5.12, "volume_Å3_per_atom": 14.72, "magnetic_order": "ferromagnetic", "kind_of_order_is_decided_in_this_method": true, "net_moment_μB_per_formula_unit": 3.0, "formation_energy_with_spin_orbit_eV_per_atom": -0.508, "band_gap_with_spin_orbit_eV": 1.59, "dimensions_of_bonding": 3, "is_polar": true, "nearest_neighbours_Å": {"I–O": 1.82, "Co–O": 2.06}, "neighbours": {"Co": "6 O at 2.06 to 2.12 Å [CoO₆ octahedron, angles 82 to 97°]", "I1 and I2": "3 O at 1.82 to 1.83 Å [IO₃ trigonal pyramid]", "O1, O2, O3, O4, O5 and O6": "1 I at 1.82 to 1.83 Å and 1 Co at 2.06 to 2.12 Å (I–O–Co 113 to 150°)"}, "lowest_mixture_of_other_formulas": [{"formula": "Co(IO3)3", "space_group": "P6_3", "share_of_atoms": 0.867, "formation_energy_eV_per_atom": -0.451, "structure_is_by_analogy": true}, {"formula": "Co2O3", "space_group": "R-3c", "share_of_atoms": 0.111, "formation_energy_eV_per_atom": -1.325, "structure_is_by_analogy": true}, {"formula": "I2", "share_of_atoms": 0.022}], "energy_above_that_mixture_meV_per_atom": 17}, "measured": ["Measured: band gap 3.7 eV (powder, optical absorption edge).", "Measured on Co(IO3)2 (phase not stated): density 5.08 g/cm³.", "Measured on Co(IO3)2 (phase not stated): density 5.09 g/cm³ (298 K).", "Measured on Co(IO3)2 (phase not stated): formation enthalpy -520.2 kJ/mol (298.15 K)."], "notes_on_the_results": {"notes": ["The lowest orders that were compared lie within 1 meV per magnetic atom of each other, so in this method the crystal would order only below about 10 K, if at all, unless other pairs of spins couple more strongly.", "Through its 6 O, Co shares corners with 6 I. Through its 3 O, each I shares corners with 3 Co.", "The formation energy is relative to ferromagnetic fcc Co (lower in r²SCAN than its usual form), solid I₂ and O₂ molecules.", "Another structure of this formula, one from the Materials Project in space group P3, lies 5 meV per atom above the crystal, which counts as a tie, and has nearly the same volume.", "The relaxed crystal is itself among the listed phases, one from the Materials Project, and the Materials Project or the COD lists a sample in its space group.", "The band gap is direct, at the zone-boundary point k = (0.5, 0, 0). Both edges of the gap belong to the minority spin. Here k is in the reciprocal axes of the conventional cell.", "Without a U, the gap in r²SCAN of a compound with moments on an open d shell can be several times too narrow."]}, "run_times": {"relaxation_and_ground_state": ["The learned potential PET-OMat, first guess at the structure, which DFT may not use (18 atoms): 10 s on 4 vCPUs (AMD EPYC).", "Our DFT code, r²SCAN single point, 5 runs (18 atoms): from 11 s (36 k-points, light settings) to 39 s (36 k-points, spin-polarised) on 4 vCPUs (AMD EPYC), summing to 2.3 min.", "Our DFT code, r²SCAN single point, 13 runs (spin-polarised): from 12 s (18 atoms, 36 k-points, light settings) to 1.8 min (36 atoms, 96 k-points) on 16 vCPUs (AMD EPYC), summing to 7.5 min.", "Our DFT code, r²SCAN relaxation (18 atoms, 36 k-points, spin-polarised, 7 steps): 29 s on 16 vCPUs (AMD EPYC).", "Our DFT code, r²SCAN single point with band energies, 3 runs (18 atoms, spin-polarised): from 16 s (24 k-points, bands at 18 k-points) to 62 s (192 k-points, bands at 91 k-points) on 16 vCPUs (AMD EPYC), summing to 1.9 min.", "Our DFT code, r²SCAN+SOC single point with band energies (18 atoms, 24 k-points, bands at 18 k-points): 2.9 min on 16 vCPUs (AMD EPYC).", "Together these used 3.6 vCPU-hours."]}}